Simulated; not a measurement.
{"formula": "LaMg3Zn2", "space_group": "C2/m", "property": "surface energy and work function", "of": {"face": "(0 1 0)", "termination": "LaMg3Zn2, with LaMg3Zn2 at 2.25 Å beneath it as cut"}, "method": {"name": "r²SCAN on a slab", "program": "dft", "known_error": "In our r²SCAN tests, work functions were 0.2 eV too low on average and up to 0.7 (37 faces of 16 crystals), and five elements' mean surface energies within 21% of measurement; compounds' are untested."}, "notes": ["The surface stress is rough: in our test on one face of a metal, it went from 0.8 to 1.9 N/m with the mesh and the thickness.", "The cut breaks 11.5 Mg–Mg (2.96 to 3.29 Å), 9.8 La–Zn (3.26 to 3.42 Å), 9.8 Mg–Zn (2.76 to 3.07 Å) and 6.5 La–Mg (3.57 to 3.68 Å) bonds per nm², for the two new faces together.", "The slab is bare and stoichiometric. A learned potential (PET-OMat) chose its cut and starting positions, from which r²SCAN relaxed it. A reconstruction may have been missed, and no other thickness was tried."], "structure": {"cell": {"a": 16.655, "b": 4.505, "c": 8.205, "beta": 116.62}, "sites": [["La", "4i", 0.148, 0, 0.0658], ["Mg", "4i", 0.0445, 0, 0.3712], ["Mg", "4i", 0.3144, 0, 0.5519], ["Mg", "4i", 0.4006, 0, 0.3036], ["Zn", "4i", 0.2007, 0, 0.7143], ["Zn", "4i", 0.4806, 0, 0.841]], "relaxed_in": "r²SCAN", "starting_structure": "a calculated one from the Alexandria database", "slab": {"atoms": 60, "thickness_A": 11.3, "surface_cell": {"a": 8.2, "b": 14.91, "gamma": 87.1}}}, "values": {"surface_energy_J_per_m2": 0.98, "work_function_eV": 3.55, "tensile_surface_stress_averaged_over_directions_N_per_m": 0.3, "outer_atoms_move_out_from_slab_middle_A": {"Zn": -0.19, "La": -0.22, "Mg": 0.02}}, "ground_state": {"method": "r²SCAN", "program": "dft", "energy_above_hull_meV_per_atom": 31, "magnetic_order": "none"}, "run_times": {"this_property": ["The learned potential PET-OMat, first guess at the structure, which DFT may not use (12 atoms): 16 s on 4 vCPUs (AMD EPYC).", "The learned potential PET-OMat, screening and relaxations of candidate slabs, 3 runs (at most 112 atoms): from 33 s (1 face) to 5.4 min (17 faces) on 16 vCPUs (AMD EPYC), summing to 7.4 min.", "r²SCAN relaxation in a fixed cell, 4 runs (cell with vacuum): from 51 s (60 atoms, 15 k-points, 5 steps) to 6.6 min (72 atoms, 16 k-points, 6 steps) on 16 vCPUs, summing to 15 min.", "r²SCAN single point, 7 runs: from 29 s (12 atoms, 864 k-points) to 1.9 min (72 atoms, 24 k-points, cell with vacuum) on 16 vCPUs, summing to 8.0 min.", "Together these used 8.2 vCPU-hours.", "These runs were for 4 cuts of its faces together."]}}